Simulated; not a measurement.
{"formula": "Cd2Zn2TeSe3", "space_group": "C2", "property": "pair of antisites", "of": {"defect": "Cd and Zn on each other's sites", "charge": 0}, "method": {"name": "r²SCAN+rVV10 supercell, relaxed in a fixed cell", "program": "dft", "known_error": "It wasn't checked against measurement; in our tests larger cells changed it by up to 0.52 eV, and may change it by more where the two atoms aren't neighbours or leave their sites."}, "notes": ["Two nearby atoms of unlike elements, from among Cd, Te and Zn, were exchanged in a supercell of 64 atoms that repeats every 12.0 Å, and all atoms were relaxed in the fixed cell.", "Only the neutral defect was calculated, though in a crystal with a gap a charged one may cost less.", "The values leave out spin–orbit coupling.", "The remaining notes are on the crystal's structure and ground state.", "The gap in r²SCAN+rVV10 is typically 20 to 30% too narrow, by our tests.", "With spin–orbit coupling a gap in r²SCAN+rVV10 is usually too narrow, so it needn't be nearer the real one than the gap without."], "structure": {"cell": {"a": 13.194, "b": 6.001, "c": 6.009, "beta": 116.52}, "sites": [["Cd", "4c", 0.1294, 0, 0.869], ["Zn", "4c", 0.1299, 0.5229, 0.3917], ["Te", "2a", 0, 0.2897, 0], ["Se", "2b", 0, 0.7364, 0.5], ["Se", "4c", 0.2499, 0.2645, 0.7224]], "relaxed_in": "r²SCAN+rVV10", "starting_structure": "a calculated one from the Open Quantum Materials Database"}, "values": {"energy_to_exchange_two_nearby_atoms_eV": 0.1}, "ground_state": {"method": "r²SCAN+rVV10", "program": "dft", "energy_above_hull_meV_per_atom": 25, "magnetic_order": "none"}, "notes_on_the_results": {"notes": ["The cheapest pair is Cd–Zn (4.25 Å), whose exchange takes 0.10 eV.", "The mean distance to the atoms that were nearest to each site goes from 2.69 to 2.52 Å with Zn on Cd's site (1 Te and 3 Se, which end at 2.47 to 2.63 Å) and from 2.50 to 2.67 Å with Cd on Zn's site (1 Te and 3 Se).", "The crystal's gap in r²SCAN+rVV10 is 1.27 eV, and the swap leaves no level deep in it, and no free electrons or holes.", "A learned potential (PET-OMat) gave DFT its first guesses, and found no other low minimum by pushing the atoms around this pair, leaving aside any in which it goes back. Also relaxed: Cd–Zn (4.19 Å), at the same energy; Cd–Zn (4.15 Å), 0.01 eV higher; Cd–Zn (4.12 Å), 0.01 eV higher; Cd–Zn (4.38 Å), 0.02 eV higher; Cd–Zn (4.05 Å), 0.02 eV higher; Cd–Zn (4.44 Å), 0.02 eV higher. Further pairs were relaxed only with that potential, which puts Cd–Te (2.79 Å) and Te–Zn (2.61 Å) higher, though it can misrank them."]}, "run_times": {"this_property": ["The learned potential PET-OMat, relaxations of a supercell with an antisite pair (64 atoms, 9 defect positions): 44 s on 16 vCPUs (AMD EPYC).", "r²SCAN+rVV10 relaxation in a fixed cell, 8 runs (64 atoms, 5 k-points): from 20 s (2 steps) to 88 s (4 steps) on 16 vCPUs, summing to 8.7 min.", "r²SCAN+rVV10 single point, 21 runs (64 atoms): from 35 s (5 k-points, spin-polarised) to 2.2 min (12 k-points) on 16 vCPUs, summing to 29 min.", "r²SCAN+rVV10 single point, 2 runs (8 atoms): 16 s (40 k-points) and 19 s (96 k-points) on 4 vCPUs (Intel Xeon 6975P-C).", "Together these used 10 vCPU-hours.", "Its runs, timed or not, include those on the perfect crystal."]}}